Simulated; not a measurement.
{"property": "charge levels of a point defect", "host": "α-Al₂O₃", "formula": "Al2O3", "space_group": "R-3c", "defect": "Ge on a site of Al", "symbol": "Ge_Al", "method": "The defects' values and the gaps are calculated by DFT, and not measured. The main ones are the hybrid HSE06's, with PBE0's and r²SCAN's beside them where those were obtained. The program is the DFT code, a plane-wave PAW code, at 420 eV, with one mean-value k-point in each supercell. In every functional the cell is held at r²SCAN's lattice, and the host's sites and the distances between them are r²SCAN's. At each charge r²SCAN relaxed many starts in the small cell (sites, bonds made or broken, spins and random moves), and the best of those in the main cell. HSE06 then relaxed the best few at the charges that might be stable, with further starts where a carrier might settle on one atom. PBE0, whose gap is wider, relaxed HSE06's lowest states again. Charged cells have Kumagai and Oba's correction (Phys. Rev. B 89, 195205), by our own code, with the static permittivity. Band edges are the perfect crystal's in the same functional, a hybrid's from a coarse mesh plus r²SCAN's change to a fine one, and they aren't shifted to the measured gap. As a check of the size, r²SCAN's lowest structures were relaxed again in the large cell. There is no spin–orbit coupling, dispersion term or vibrational energy. Each run's spin is collinear and fixed. Open shells with no net spin were tried only on dangling bonds in a covalent crystal, or where some moments had turned over by themselves. Holes on separate anions were mostly tried only with parallel spins, so their net spin is undecided.", "known_error": "Against 60 measured levels of pairs, most of them in Si and none a deep one in an oxide, this method's HSE06 missed by 0.09 eV on average and by at most 0.42, so close levels or spins may be in the wrong order, and 14 of the 60 came out metastable or at or beyond a band's edge. Against 18 measured binding energies HSE06 missed by 0.21 eV on average and by at most 0.74, nearly always binding too strongly. Other functionals' values weren't checked against measurements. Levels in wide-gap oxides and nitrides are probably less sure, since they move with the share of exact exchange. The large cell moved about 95% of r²SCAN's levels and bindings by 0.09 eV or less, though it tends to move a layered host's further. Searching 61 defects again, with three times the random moves, found a lower state in HSE06 for 5 of them, by 0.2 to 0.5 eV, and at 7 of 183 stable charges.", "definitions": "Each charge has the lowest sites, shape and spin that were found for it, so a level may join states on unlike sites. Levels are thermodynamic. Stable charges, structures and unlabelled values are HSE06's. A level at or just beyond an edge is of a localised state, and may lie inside the real gap, above all where HSE06's is too narrow. Another functional's values are for the same charges, from its own valence band, and may lie outside its own gap. They're left out where no such state was obtained in it, or its lowest isn't counted. A state isn't counted if a carrier has over 30% of its weight spread on the far half of the atoms, so shallow, hydrogen-like levels are missing, and such a donor or acceptor shows as charged across the gap. Nor is one in which the host breaks down at an extreme charge, by joining its anions with more holes than the parts bring or by further atoms leaving their sites, though most that have a milder charge's shape do count, as do most pairs with v_O at +2. Such states weren't searched in full. A state's energy is its cell's less the perfect cell's, with its electrons exchanged at the valence band's top and no reservoir for its atoms. Its nearest atoms are in Å from its middle. An atom's moment is the spin in its share of the cell, which can be a neighbour's dangling bond's. A small v is a vacancy.", "notes_with_values_in_HSE06_unless_they_name_another_method": ["Some of these results are doubtful; see the notes after them."], "band_gap_eV": {"HSE06": 8.11, "PBE0": 8.86, "r2SCAN": 7.14}, "stable_charges_in_HSE06": [1, -1, -3], "charge_transition_levels": [{"transition": "(+1/-1)", "above_valence_band_eV": {"HSE06": 5.6, "PBE0": 5.98, "r2SCAN": 4.81, "r2SCAN_in_the_large_cell": 4.81}, "below_conduction_band_in_HSE06_eV": 2.51}, {"transition": "(-1/-3)", "above_valence_band_eV": {"HSE06": 7.79, "PBE0": 8.18, "r2SCAN": 7.04, "r2SCAN_in_the_large_cell": 7.02}, "below_conduction_band_in_HSE06_eV": 0.31}], "levels_of_metastable_charges_between": [{"transition": "(+1/0)", "above_valence_band_eV": {"HSE06": 5.94, "PBE0": 6.32, "r2SCAN": 5.1, "r2SCAN_in_the_large_cell": 5.09}, "below_conduction_band_in_HSE06_eV": 2.17}, {"transition": "(0/-1)", "above_valence_band_eV": {"HSE06": 5.26, "PBE0": 5.64, "r2SCAN": 4.53, "r2SCAN_in_the_large_cell": 4.52}, "below_conduction_band_in_HSE06_eV": 2.84}, {"transition": "(-1/-2)", "above_valence_band_eV": {"HSE06": 7.81, "PBE0": 8.19, "r2SCAN": 6.99, "r2SCAN_in_the_large_cell": 6.98}, "below_conduction_band_in_HSE06_eV": 0.3}, {"transition": "(-2/-3)", "above_valence_band_eV": {"HSE06": 7.78, "PBE0": 8.16, "r2SCAN": 7.09, "r2SCAN_in_the_large_cell": 7.06}, "below_conduction_band_in_HSE06_eV": 0.33}], "states": [{"method": "HSE06", "charge": 1, "stable_for_fermi_levels_eV": [0.0, 5.6], "net_spin_μB": 0, "structure": "One Ge lies on a 6-fold site of Al, with 6 O at 1.84 to 1.95 Å.", "energy_eV": {"HSE06": -3757.061}, "of_which_Kumagai_Oba_correction_eV": 0.232, "nearest_atoms": ["Ge 0.00 0.00 0.00", "O -0.90 -1.37 0.84", "O -0.74 1.47 0.84", "O 1.64 -0.09 0.84", "O 0.71 1.26 -1.30", "O -1.45 -0.01 -1.30", "O 0.74 -1.25 -1.30"]}, {"method": "HSE06", "charge": 0, "stable_for_fermi_levels_eV": null, "net_spin_μB": 1, "structure": "One Ge lies on a 6-fold site of Al, with 6 O at 1.97 to 2.11 Å. Its largest moments, in μB, are 0.38 on Ge, 0.12 on O, 0.12 on O and 0.12 on O.", "energy_eV": {"HSE06": -3751.124}, "of_which_Kumagai_Oba_correction_eV": 0}, {"method": "HSE06", "charge": -1, "stable_for_fermi_levels_eV": [5.6, 7.79], "net_spin_μB": 0, "structure": "One Ge lies on a 6-fold site of Al, with 6 O at 2.07 to 2.29 Å.", "energy_eV": {"HSE06": -3745.861}, "of_which_Kumagai_Oba_correction_eV": 0.1, "nearest_atoms": ["Ge 0.00 0.00 0.00", "O 1.10 -1.65 0.60", "O -1.98 -0.12 0.60", "O 0.88 1.78 0.60", "O -0.81 -1.31 -1.69", "O 1.54 -0.04 -1.69", "O -0.74 1.36 -1.70"]}, {"method": "HSE06", "charge": -2, "stable_for_fermi_levels_eV": null, "net_spin_μB": 1, "structure": "One Ge lies 0.76 Å from a 6-fold site of Al, with 3 O at 2.05 Å. Its largest moments, in μB, are 0.54 on Ge.", "energy_eV": {"HSE06": -3738.056}, "of_which_Kumagai_Oba_correction_eV": 0.521}, {"method": "HSE06", "charge": -3, "stable_for_fermi_levels_eV": [7.79, 8.11], "net_spin_μB": 0, "structure": "One Ge lies 0.67 Å from a 6-fold site of Al, with 3 O at 2.07 to 2.08 Å and 1 Al at 2.42 Å. Of the host's other atoms, these have drawn apart: O–Al from 1.97 to 2.60 Å, Al–O from 1.97 to 2.60 Å and Al–O from 1.97 to 2.60 Å.", "energy_eV": {"HSE06": -3730.277}, "of_which_Kumagai_Oba_correction_eV": 1.194, "nearest_atoms": ["Ge 0.00 0.00 0.00", "O -1.13 -1.73 0.20", "O 2.06 -0.12 0.20", "O -0.93 1.85 0.20", "Al 0.00 0.00 2.42"]}, {"method": "HSE06", "charge": -4, "stable_for_fermi_levels_eV": null, "net_spin_μB": 1, "structure": "One Ge lies 0.72 Å from a 6-fold site of Al, with 3 O at 2.05 to 2.39 Å and 3 Al at 2.36 to 2.63 Å. Of the host's other atoms, these have drawn apart: O–Al from 1.97 to 2.72 Å, Al–O from 1.97 to 2.67 Å and Al–O from 1.97 to 2.72 Å. Its largest moments, in μB, are 0.42 on Ge and 0.10 on O.", "energy_eV": {"HSE06": -3721.249}, "of_which_Kumagai_Oba_correction_eV": 2.227}], "search": {"charges_tried": [-5, -4, -3, -2, -1, 0, 1], "r2SCAN_relaxations_in_the_small_cell": 394, "r2SCAN_relaxations_in_the_main_cell": 37, "HSE06_relaxations": 9}, "host_crystal": {"lattice": "relaxed in r²SCAN", "primitive_cell_Å": ["-4.7587 0.0000 0.0000", "2.3794 -4.1212 0.0000", "-2.3794 1.3737 4.3315"], "atoms_Å": ["Al -4.7587 0.0000 1.9243", "Al 0.0000 -2.7474 2.4072", "Al -2.3794 -1.3737 0.2415", "Al -2.3794 -1.3737 4.0901", "O -3.3008 0.0000 3.2487", "O -1.4579 -2.7474 1.0829", "O -3.1083 -2.8586 3.2487", "O -1.6504 0.1112 1.0829", "O -0.7289 -1.2626 3.2487", "O -4.0298 -1.4849 1.0829"], "static_permittivity_in_r2SCAN_xx_yy_zz": [9.3, 9.3, 11.3], "supercells": {"small": {"atoms": 80, "nearest_image_Å": 9.5}, "main": {"atoms": 190, "nearest_image_Å": 12.7, "matrix": [[-2, -3, -1], [0, 2, -1], [3, 0, -1]], "k_point": [0.23, -0.23, -0.25]}, "large": {"atoms": 380, "nearest_image_Å": 16.1}}}, "notes_on_the_results": {"notes_with_values_in_HSE06_unless_they_name_another_method": ["Ge_Al(-3) has more electrons than such parts usually hold, near the conduction band, so some may be the host's own."]}, "run_times": ["search of many r²SCAN relaxations, four at a time, in the small cell, 7 runs (80 atoms): 292 to 981 s each on 16 vCPUs (AMD EPYC).", "r²SCAN relaxation, in the main cell, 38 runs: 32 to 168 s each on 8 vCPUs (AMD EPYC).", "HSE06 band edges, in the primitive cell (10 atoms): 9 s on 32 vCPUs (AMD EPYC).", "r²SCAN band edges, in the primitive cell, 2 runs (10 atoms): 8 to 29 s each on 32 vCPUs (AMD EPYC).", "HSE06 relaxation, in the main cell, 10 runs: 5 to 11 s each on one H100.", "r²SCAN relaxation, in the large cell: 32 s on 32 vCPUs (AMD EPYC).", "r²SCAN relaxation, in the large cell, 5 runs: 5 to 8 s each on one H100.", "PBE0 relaxation, in the main cell, 6 runs: 5 to 7 s each on one H100.", "PBE0 band edges, in the primitive cell (10 atoms): 10 s on 32 vCPUs (AMD EPYC)."]}